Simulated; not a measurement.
{"step": "CH3CH2CH3* → CH3CH2CH2* + H*", "face": "HfN(100)", "about": "Part of a network of reactions for the thermal atomic layer deposition of HfN on itself. The slab was cut from the crystal at rev-vdW-DF2's lattice (a = 4.529 Å), and is 6.9 Å thick, with its lowest 50% of atoms held and Hf and N outermost. In rev-vdW-DF2 it had the lowest surface energy of 6 endings with the film's own formula, of 6 low-index faces that aren't polar, each in its smallest cell. In rev-vdW-DF2's tests of this slab with Cl, CO and an adatom, a finer k-mesh than the energies' moved an energy of adsorption by up to 0.02 eV (1.1%), a wider cell (where the site was the same) by 0.01 eV (0.6%), and more held layers by 0.07 eV (3.0%), where the percentages are of those energies' mean size. Its low work function can bring the program's warning of density in the vacuum, but 7.5 Å more vacuum moved the energies of NH₃, NH₂ and Br by at most 0.001 eV (0.1% of their binding). Vibrations are taken on a rigid slab, so by the reduced mass the stretch of a bond to one of its N, other than H's, can be a quarter or more too low.", "method": "Plane-wave PAW DFT in our DFT code. rev-vdW-DF2 made the structures and vibrations, from starts that learned potentials proposed, and r²SCAN+rVV10, optB88-vdW and RPBE are single points on those structures. optB88-vdW is close kin to rev-vdW-DF2, so their agreement shows little, and RPBE has no dispersion, so it binds large fragments too weakly. A star marks what is adsorbed. Each fragment is alone in its cell on a clean face, where a film that grows is crowded and rough. Energies are electronic, with no zero-point energy unless they say so. The slab is Hf40N40, with its lowest 40 atoms held, in a cell of 1.03 nm² by 25 Å, with a dipole correction. Its k-mesh is 2×2 shifted for structures and 3×3 for energies, which are extrapolated from a Gaussian smearing of 0.2 eV. Each energy had a search for lower electronic states. rev-vdW-DF2's also tested for a magnet, and the other methods have spin only where it found one. Wavenumbers are with the slab held still, so by the reduced mass the stretch of a bond to one of its atoms is too low, by up to about half where that atom is much the lighter. Reactants and products are each at their lowest found, and apart, from runs that aren't among those timed here. Free molecules and solids were relaxed in rev-vdW-DF2 too, in cells and meshes of their own, and each method has one cutoff for them and the slab. Atoms count as bonded within 1.22 times the sum of their covalent radii plus 0.1 Å, and hollows of different stacking aren't told apart.", "search": "The learned potential PET-MAD began 18 scans and 40 guesses with the bonds half made, and refined the lowest, which it also tried at 24 other places. Another learned potential climbed from 32 copies of the lowest tops. DFT tried 3 of the lowest paths, and a lower one may exist. Moves between sites and conformers are taken to be faster than the step. One calculator jumped between all these structures, which is the likely cause of any warning on its trajectory's energy.", "known_errors": ["Against 15 barriers of small molecules on Ru, Rh, Ir and NiAl, derived from measurements (three are those of functionals that match molecular beams, one of them RPBE), the mean absolute error was 0.41 eV (46% of the mean size) in rev-vdW-DF2, 0.50 (55%) in r²SCAN+rVV10, 0.35 (39%) in optB88-vdW and 0.16 (18%) in RPBE. On average rev-vdW-DF2 put the 7 from the gas 0.56 eV (77%) too low, the 5 splittings on the surface 0.29 eV (31%) too low and the 3 recombinations 0.28 eV (22%) too high. In rev-vdW-DF2, 29 differences between them of over 0.2 eV (0.87 on average) were 58% off, and 86% had the right sign. So rev-vdW-DF2 missed our pass mark (0.2 eV and 25%, with differences under 50% off and 85% right in sign). RPBE met it. Trends between faces are barely tested. No measured case had a halogen, a precursor or a large ligand, or was on Mo or a silicide.", "A random 162 steps were searched again on PET-MAD alone, about three times as hard and from another seed. In rev-vdW-DF2 its top was over 0.1 eV lower (about 14% of a typical barrier) in 24, and that much higher in 11. Only 10 of the lower ones were converged saddles that lead to the products, and those were at most 0.5 eV lower.", "As a test of the program alone, VASP made r²SCAN+rVV10 single points on the same structures for 1099 steps of smaller fragments without spin. Its barriers differed from our DFT code's by a mean 0.004 eV (0.6% of their mean size), and by at most 0.03."], "outcome": "The top is a saddle that was converged on DFT's forces, with a negative curvature along its mode. DFT relaxations from its two sides gave the structures before and after it. Those could stop at 0.05 eV/Å, so either may be a shelf and no true minimum.", "top_above_the_reactants_eV": {"rev-vdW-DF2": 1.28, "r²SCAN+rVV10": 1.25, "optB88-vdW": 1.27, "RPBE": 1.44, "range": "0.19 eV, 15% of their mean size (0.03 eV without RPBE)"}, "top_above_the_free_molecule_eV": {"rev-vdW-DF2": 0.88, "r²SCAN+rVV10": 0.7, "optB88-vdW": 0.79, "RPBE": 1.74, "range": "1.04 eV, 101% of their mean size (0.18 eV without RPBE)", "signs": "agree"}, "reaction_energy_eV": {"rev-vdW-DF2": -0.11, "r²SCAN+rVV10": -0.42, "optB88-vdW": -0.27, "RPBE": -0.19, "range": "0.31 eV, 125% of their mean size (0.31 eV without RPBE)", "signs": "agree"}, "rates": {"about": "By transition-state theory, at kT/h over the highest in free energy of the top and the two sides, with no tunnelling, diffusion or count of equivalent paths. Where two fragments meet, a constant is per site, and is to be multiplied by both coverages. The adsorbate's atoms vibrate harmonically on a rigid slab, with imaginary modes and those under 50 cm⁻¹ raised to that, which understates the entropy of what is loosely bound.", "°C": [200, 300, 400], "forward": {"rev-vdW-DF2_zero_point_change_to_the_top_eV": -0.18, "rev-vdW-DF2_prefactor_over_the_top_at_300_°C_per_s": "6.6e+11", "log10_rate_constant_per_s": {"rev-vdW-DF2": [0.1, 2.1, 3.6], "r²SCAN+rVV10": [0.4, 2.5, 3.9], "optB88-vdW": [0.2, 2.2, 3.7], "RPBE": [-1.7, 0.7, 2.4], "range": [2.1, 1.8, 1.5], "range_without_RPBE": [0.3, 0.4, 0.3]}}, "backward": {"rev-vdW-DF2_zero_point_change_to_the_top_eV": 0.01, "rev-vdW-DF2_prefactor_over_the_top_at_300_°C_per_s": "5.4e+12", "log10_rate_constant_per_s": {"rev-vdW-DF2": [-2.1, 0.5, 2.3], "r²SCAN+rVV10": [-5.1, -2.0, 0.2], "optB88-vdW": [-3.8, -0.9, 1.1], "RPBE": [-4.7, -1.7, 0.5], "range": [3.0, 2.5, 2.1], "range_without_RPBE": [3.0, 2.5, 2.1]}}, "from_the_gas": {"about": "Of an ideal gas that is trapped at every collision, and then either leaves or takes this step, on 15 sites a nm².", "collisions_per_site_and_s_at_10_Pa": [12000.0, 11000.0, 10000.0], "log10_chance_per_collision": {"rev-vdW-DF2": [-11.7, -10.2, -9.1], "r²SCAN+rVV10": [-9.8, -8.6, -7.8], "optB88-vdW": [-10.7, -9.4, -8.4], "RPBE": [-20.9, -17.8, -15.6], "range": [11.1, 9.2, 7.8], "range_without_RPBE": [1.9, 1.6, 1.3]}}}, "in_rev-vdW-DF2": {"apart": {"CH3CH2CH3*": "no bond to the slab", "CH3CH2CH2*": "C to 1 Hf; H to 1 Hf", "H*": "H to 1 Hf"}, "along_the_path": {"before": {"eV_against_the_top_on_the_structures_mesh": -1.22, "parting_C8–H10_Å": 1.11, "bonded": "no bond to the slab"}, "top": {"eV_against_the_top_on_the_structures_mesh": 0.0, "parting_C8–H10_Å": 1.6, "bonded": "C to 1 Hf; H to 1 Hf"}, "after": {"eV_against_the_top_on_the_structures_mesh": -1.4, "parting_C8–H10_Å": 3.6, "bonded": "H to 1 Hf (×2); C to 1 Hf"}}, "at_the_top": {"bonds_to_the_slab_Å": {"C8–Hf(s)": [2.45], "H10–Hf(s)": [1.98]}, "own_bonds_Å": {"C1–C5": 1.53, "C5–C8": 1.53}, "bader_charge_e": -0.61, "bader_charges_e": {"C1": -0.01, "C5": 0.07, "C8": -0.28}, "work_function_eV": {"clean": 2.87, "with_it": 2.89}, "d_band_centre_of_the_bonded_atoms_when_clean_eV": 1.44, "largest_move_of_a_slab_atom_Å": 0.22, "wavenumbers_cm-1": "1104i 62 68 97 139 236 274 298 392 611 760 854 870 934 1013 1046 1109 1165 1257 1308 1314 1352 1382 1426 1431 1469 2744 2845 2906 2921 2942 2965 2991", "structure_Å": "C1 0.00 0.00 2.92; H2 0.68 0.37 3.70; H3 0.00 0.77 2.13; H4 0.42 -0.95 2.54; C5 -1.42 -0.20 3.45; H6 -1.86 0.79 3.67; H7 -1.37 -0.73 4.41; C8 -2.34 -0.96 2.50; H9 -3.33 -1.12 2.95; H10 -2.82 0.28 1.61; H11 -1.91 -1.97 2.31; Hf(s) -2.47 -0.88 0.05"}}, "notes": ["In RPBE the reactant lies above the free molecule at this structure, so that method's rates here mean little.", "No barrier was sought between the gas and its adsorbed state."], "run_times": ["a search for a fragment's poses with the learned potential PET-MAD (91 atoms): 605 s on 16 vCPUs (Intel Xeon).", "a search for a step's saddles with the learned potential PET-MAD (91 atoms): 960 s on 16 vCPUs (AMD EPYC).", "rev-vdW-DF2 search for a saddle and its ends in our DFT code, with the learned potential PET-MAD choosing the steps (91 atoms): 813 s on 16 vCPUs (AMD EPYC).", "rev-vdW-DF2 relaxation of a slab in our DFT code (80 atoms): 41 s on 16 vCPUs (AMD EPYC).", "rev-vdW-DF2 single point on a slab in our DFT code, with a search for lower electronic states, 3 runs (80 to 91 atoms): 50 to 724 s each on 16 vCPUs (AMD EPYC, Intel Xeon).", "r²SCAN+rVV10 single point on a slab in our DFT code, with a search for lower electronic states, 2 runs (80 to 91 atoms): 185 to 487 s each on 16 vCPUs (AMD EPYC, Intel Xeon).", "optB88-vdW single point on a slab in our DFT code, with a search for lower electronic states, 2 runs (80 to 91 atoms): 68 to 121 s each on 16 vCPUs (AMD EPYC, Intel Xeon).", "RPBE single point on a slab in our DFT code, with a search for lower electronic states, 2 runs (80 to 91 atoms): 60 to 74 s each on 16 vCPUs (AMD EPYC).", "searches for saddles and their ends with a learned potential, and not DFT (91 atoms): 21 s on one shared H100.", "rev-vdW-DF2 force constants of an adsorbate by finite differences in our DFT code, 2 runs (91 atoms): 715 to 1,014 s each on 16 vCPUs (AMD EPYC, Intel Xeon)."]}